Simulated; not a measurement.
{"formula": "ScAl3N4", "space_group": "Cm", "property": "point defect", "of": {"defect": "Mg on Sc's site"}, "method": {"name": "DD-RSH-CAM supercell at one k-point, with the atoms held where r²SCAN left them after a search in PBEsol, and corrected for its size", "program": "VASP 6.6.1, with our DFT code for the band gap and the permittivities, and pydefect 0.10.1 for the correction", "known_error": "Four deep acceptors' levels were 0.4 to 1.2 eV deeper than measured."}, "notes": ["Charges from +1 to −1 were calculated, in a supercell of 72 atoms whose images lie 9.6 Å apart. There, at one mean-value k-point, away from Γ, VASP relaxed eight defect structures with PBEsol, and then, with r²SCAN, the best at each charge that the defect held. A relaxation stops, often at its first step in the second functional, once it is predicted to gain under 4 meV more in the first or 8 meV in the second, and that gain is counted. One that runs out of steps may have up to 50 meV left. The size correction (after Kumagai and Oba) uses a static permittivity of 9.0 to 10.9 by axis.", "VASP then ran DD-RSH-CAM on four of the defect's structures and on the perfect cell, with the atoms held. Those are the states that were stable in r²SCAN or might become so, and the hybrid hasn't tested any other charge. The valence-band top is the perfect cell's highest level, moved by r²SCAN's step from its k-point to the true top, and the gap of 5.6 eV is DD-RSH-CAM's by our DFT code. DD-RSH-CAM's share of exact exchange falls from 100% at short range to 21% at long range, which is the inverse of the crystal's electronic permittivity, and is half way between at 0.3 Å.", "This Mg has no valence electron left to give once the defect's charge is −1, so at +1 the further holes are on the host's atoms, some of which may have formed a new bond. Only the nearest neighbours are listed, so longer bonds may be left out.", "The remaining notes are on the crystal's structure and ground state.", "The gap in r²SCAN is typically 20 to 30% too narrow, by our tests."], "caution": "Some of these results are doubtful; see the notes after them.", "structure": {"cell": {"a": 11.564, "b": 3.205, "c": 5.596, "beta": 118.94}, "sites": [["Sc", "2a", 0, 0, 0], ["Al", "2a", 0.2402, 0, 0.8994], ["Al", "2a", 0.4946, 0, 0.4882], ["Al", "2a", 0.7479, 0, 0.4151], ["N", "2a", 0.052, 0, 0.6956], ["N", "2a", 0.3007, 0, 0.2941], ["N", "2a", 0.5628, 0, 0.2479], ["N", "2a", 0.7946, 0, 0.7943]], "relaxed_in": "r²SCAN", "starting_structure": "an ordered model of a disordered alloy, made by putting other elements into a structure from the Materials Project or the Crystallography Open Database and relaxing it with the learned potential PET-OMat"}, "values": {"host_band_gap_eV": 5.64, "stable_charges": [1, 0, -1], "transition_levels": [{"charges": "+1/0", "above_valence_band_eV": 0.43, "below_conduction_band_eV": 5.21}, {"charges": "0/-1", "above_valence_band_eV": 1.5, "below_conduction_band_eV": 4.14}]}, "ground_state": {"method": "r²SCAN", "program": "our DFT code", "energy_above_hull_meV_per_atom": 157, "magnetic_order": "none"}, "notes_on_the_results": {"notes": ["As the Fermi level rises through the gap, the defect's charge goes from +1 to 0, then −1. (+1/0) lies 0.43 eV above the valence-band top and 5.21 eV below the conduction-band bottom. (0/−1) lies 1.50 eV above the valence-band top and 4.14 eV below the conduction-band bottom.", "Counting from the valence-band top, the study from r²SCAN's energies, in HSE06's gap of 5.0 eV, has (0/−1) at 1.17 eV. That puts (0/−1) 3.85 eV below HSE06's conduction-band bottom.", "At a charge of −1, it has 4 N at 2.01 to 2.06 Å, where Sc had 4 N at 2.01 to 2.08 Å. At a charge of 0, with one unpaired electron and 78% of the atoms' spin on two N, it has 4 N at 2.01 Å, where Sc had 4 N at 2.01 to 2.08 Å. At a charge of +1, it has 4 N at 1.94 to 1.98 Å, where Sc had 4 N at 2.01 to 2.08 Å, and lies 0.4 Å off the site, and 2 N atoms have moved 0.7 Å off their sites.", "In the study in r²SCAN, the last hole at a charge of +1 is bound hardly more deeply, if at all, than one that traps itself in the perfect crystal, which gains perhaps 0.29 eV with its self-interaction avoided. So it may belong or pass to the host, and that charge may not be stable."]}, "run_times": {"this_property": ["Our DFT code, r²SCAN DFPT permittivity and Born charges with their ground state (8 atoms, 96 k-points, further k-points of its own for the field's response): 5 s on 16 vCPUs (AMD EPYC).", "Our DFT code, RPA@r²SCAN dielectric matrix at one q-point with its ground state (8 atoms, 6 k-points, 815 empty bands, 150 eV screening cutoff): 10 s on 4 vCPUs (AMD EPYC).", "Our DFT code, DD-RSH-CAM single point (8 atoms, 72 k-points): 18 s on 16 vCPUs (AMD EPYC).", "Our DFT code, DD-RSH-CAM's screened stand-in single point with band energies (8 atoms, 72 k-points, bands at 6 k-points): 22 s on 16 vCPUs (Intel Xeon).", "Our DFT code, r²SCAN single point (8 atoms, 96 k-points): 5 s on 4 vCPUs (AMD EPYC).", "Our DFT code, HSE06 single point with band energies (8 atoms, 72 k-points, bands at 6 k-points): 33 s on 16 vCPUs (AMD EPYC).", "Our DFT code, r²SCAN single point with band energies (8 atoms, 225 k-points, bands at 4 k-points): 9 s on 4 vCPUs (AMD EPYC).", "Our DFT code, r²SCAN DFPT Γ-point phonons, permittivity and Born charges with their ground state (8 atoms, 96 k-points, further k-points of its own for the field's response): 12 s on 16 vCPUs (AMD EPYC).", "pydefect, finite-size charge corrections, 16 runs: 2 to 4 s each on 4 vCPUs, summing to 38 s.", "Its runs, timed or not, include those on the perfect crystal, and the semilocal search for the defect's structures."]}}